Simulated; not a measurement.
{"material": "amorphous SiO₂/largely crystalline HfO₂ with an oxide layer of 75% Al and 25% Nb", "family": "dipole layers between amorphous silica and largely crystalline hafnia", "design": {"dopant": "Nb", "codopant": "Al", "share": 75}, "added_cations_1e14_per_cm2": {"Al": 5.44, "Nb": 1.81}, "method": "Learned potentials made this structure. NEP89 quenched the two films, and PET-MAD relaxed them, and then, with every mass set to 25 u, melted the middle of the stack at 5000 K, held it at 3200 K for 4.5 ps, cooled it to 1400 K in 9 ps and then to 100 K, and relaxed it. r²SCAN at 500 eV (PAW, Γ point, dipole correction) then relaxed it for up to 12 steps, towards 0.12 eV/Å. Atoms tagged 0 stayed where the potentials put them, and those tagged 2 moved as one body. The undoped stacks' and crystalline oxides' values were calculated beforehand in the DFT code, with the same PAW files. A threshold shift is the vacuum step of a blank, which is the same stack with a layer of HfO₂, less this stack's.", "check_against_measurements": "This method missed its check: for six elements, differences between mean shifts were 0.32 V off, where 0.25 was allowed and predicting no change gives 0.44. That supports a large change's direction, and not its size. The other quantities are unchecked. Measured with Al alone, in other stacks: +40 mV for each 10¹⁴/cm² (Suarez-Segovia et al., IEEE Electron Device Letters), and +0.12 V for 0.56 nm of its oxide (Zheng et al., IEEE Transactions on Electron Devices, 2022). No measured shift was compared for Nb.", "limits": "There is no silicon channel, gate metal or fixed charge, and the layer was put at the interface by hand. The potentials have no explicit long-range electrostatics. PET-MAD's energies favour large dipoles more than r²SCAN's do, so it probably exaggerates differences between layers. The slab's free faces can set its gap. The melt's height is fixed by an assumed volume for each oxide, which the added thickness mostly repeats.", "note": "This is one small glass. Its step scatters from glass to glass by 0.6 to 1.2 V, depending on the layer, so only the mean of many is a prediction. A state's shares are as the DFT code divides it among the atoms, and another division would give other shares.", "zero_of_the_shifts": "The blank only adds HfO₂ to HfO₂, which should shift nothing, yet its vacuum step lies 0.26 ± 0.05 V from that of the stack with no layer, for an unknown cause. So the zero of these shifts is unsure by about that much, and those from the blank were mostly more negative than the measured ones.", "threshold_shift_of_all_cells_V": {"mean": 0.291, "standard_error": 0.074, "cells": 128, "mean_from_the_stack_with_no_layer": 0.556}, "r2SCAN": {"vacuum_step_hafnia_less_silica_eV": -1.672, "slab_gap_eV": 3.744, "highest_filled_state_shares": {"Si": 0.02, "O": 0.94, "Hf": 0.03, "Al": 0.01, "Nb": 0.0}, "lowest_empty_state_shares": {"Si": 0.01, "O": 0.33, "Hf": 0.03, "Al": 0.02, "Nb": 0.62}, "threshold_shift_V": 0.071, "largest_force_left_eV_per_angstrom": 0.03, "dopants": {"Al": {"effective_coordination_number": 4.36, "oxygen_bond_angstrom": 1.804, "share_of_its_oxygens_on_Si": 0.27, "share_of_its_oxygens_on_Hf": 0.55}, "Nb": {"effective_coordination_number": 4.08, "oxygen_bond_angstrom": 1.877, "share_of_its_oxygens_on_Si": 0.22, "share_of_its_oxygens_on_Hf": 0.44}}, "Si_O_Si_bridges": 43, "oxygens_on_one_Si": 10, "O_O_bonds": 0}, "structure_from_the_learned_potentials": {"cell_angstrom": [10.5, 10.5, 29.0], "elements": "Si Si Si Si O Si O O O O O O O O Si O Si O O O O Si Si O Si O Si Si O Si O Si O O Si O O Si Si O Si O O O Si O Si O O O O O O O O Si O O O Si O O O O O O Si O O O Si O O O O Hf Hf Hf O O Hf O Hf O Hf O O Hf O O Hf Hf O O Hf Hf O O Hf Hf O O O O Hf O O Hf O Hf O O Hf O O O O O O O Hf O O O O Hf Hf O O O O O Hf Hf O O O O O O O O Hf Hf O O O O Al O O O Al Al O O Al O Nb Nb Al Al O O O O", "tags": "1011010101001010100110011001000000101001000111001101111100101101010111101222222221111221111221211111112211122121212122121112112122111222121222221111111111111111111111", "positions_angstrom": [[5.02, 9.625, 12.035], [0.029, 0.477, 6.443], [3.152, 1.33, 12.783], [1.322, 1.047, 10.095], [0.359, 4.674, 5.804], [9.15, 2.398, 11.168], [9.82, 3.483, 7.826], [7.873, 1.406, 11.24], [0.684, 6.24, 8.014], [6.646, 9.596, 11.98], [0.181, 1.954, 5.792], [3.672, 9.9, 8.095], [0.104, 7.383, 10.295], [10.15, 7.222, 5.815], [4.51, 3.95, 9.74], [7.643, 7.976, 5.893], [10.338, 6.065, 9.374], [6.54, 6.491, 7.691], [8.519, 3.264, 5.523], [4.526, 10.069, 10.556], [0.928, 8.488, 12.536], [5.299, 6.483, 8.703], [2.772, 0.63, 7.494], [4.775, 6.967, 15.166], [7.992, 10.328, 11.494], [7.267, 3.893, 7.745], [9.726, 9.904, 8.964], [1.804, 4.837, 11.211], [4.418, 3.445, 8.194], [9.18, 8.419, 6.32], [9.658, 9.838, 5.644], [4.358, 3.107, 6.624], [4.987, 6.878, 5.612], [2.139, 1.494, 8.722], [0.081, 3.816, 13.457], [1.559, 10.446, 6.652], [4.44, 8.23, 12.572], [0.732, 6.16, 6.384], [6.57, 6.749, 6.103], [5.086, 7.96, 9.308], [3.713, 6.039, 6.275], [9.44, 8.628, 7.938], [3.912, 6.239, 7.879], [5.268, 3.11, 10.852], [3.906, 9.054, 9.48], [2.197, 6.37, 11.663], [8.556, 4.02, 8.7], [9.779, 0.637, 7.888], [4.469, 0.346, 12.946], [9.653, 5.122, 13.59], [2.232, 6.563, 5.882], [0.011, 1.935, 10.404], [5.365, 5.353, 9.812], [9.008, 10.314, 12.755], [8.466, 3.472, 10.189], [8.755, 10.403, 14.349], [7.074, 5.351, 5.452], [8.817, 5.601, 9.023], [9.635, 2.731, 12.683], [9.993, 3.36, 6.215], [0.501, 4.867, 10.261], [2.288, 1.075, 11.405], [3.708, 4.437, 5.927], [0.651, 10.075, 9.759], [3.584, 1.677, 6.535], [1.418, 4.029, 12.563], [7.146, 3.866, 6.121], [3.011, 4.21, 10.358], [2.568, 8.41, 10.158], [8.581, 9.746, 10.097], [1.445, 7.777, 11.155], [5.812, 2.971, 5.89], [10.055, 1.905, 17.45], [0.759, 6.572, 23.495], [7.762, 6.572, 23.488], [4.262, 10.453, 22.017], [6.011, 2.618, 23.118], [7.761, 10.455, 22.019], [6.011, 4.088, 21.725], [9.514, 6.617, 21.532], [9.51, 2.617, 23.124], [1.032, 9.356, 15.687], [4.464, 3.904, 17.523], [10.08, 4.875, 17.508], [4.577, 7.854, 17.0], [6.013, 6.616, 21.532], [9.512, 4.088, 21.734], [3.134, 0.962, 15.842], [10.11, 6.877, 15.479], [4.344, 5.502, 19.955], [7.65, 9.171, 18.387], [7.762, 5.203, 22.015], [7.757, 3.765, 23.545], [0.667, 5.834, 19.845], [0.762, 5.205, 22.02], [9.298, 4.983, 15.568], [4.304, 9.707, 16.177], [6.807, 8.735, 16.369], [1.0, 3.389, 17.37], [2.469, 1.088, 19.398], [4.928, 5.388, 13.236], [6.398, 0.303, 17.784], [2.508, 1.369, 21.535], [2.51, 9.341, 21.734], [9.75, 1.133, 19.293], [0.75, 0.017, 19.917], [8.613, 7.362, 17.55], [0.759, 10.455, 22.021], [6.013, 1.365, 21.535], [6.13, 6.457, 19.444], [2.508, 6.619, 21.537], [2.871, 2.891, 16.423], [4.261, 5.204, 22.016], [5.692, 8.248, 18.679], [4.263, 6.57, 23.49], [6.148, 3.164, 18.416], [9.51, 9.34, 21.729], [4.262, 3.763, 23.543], [4.24, 0.145, 19.916], [6.012, 9.337, 21.728], [5.799, 1.452, 19.316], [7.239, 0.521, 14.823], [1.035, 2.583, 19.288], [0.761, 1.323, 23.495], [7.494, 6.108, 15.244], [9.298, 6.354, 19.212], [2.511, 2.617, 23.121], [9.479, 10.033, 17.909], [7.76, 9.014, 23.545], [0.758, 9.015, 23.546], [2.918, 7.664, 18.062], [3.908, 2.342, 18.794], [2.551, 6.234, 19.321], [2.51, 7.868, 23.122], [4.262, 9.012, 23.544], [0.762, 3.765, 23.548], [7.92, 7.819, 19.844], [7.762, 1.322, 23.494], [5.268, 5.896, 17.632], [4.26, 1.321, 23.49], [2.511, 4.09, 21.732], [9.511, 1.368, 21.538], [6.012, 7.866, 23.118], [9.51, 7.866, 23.118], [2.551, 4.745, 18.03], [9.823, 0.743, 15.148], [1.829, 0.634, 17.381], [2.276, 0.938, 14.107], [6.007, 10.364, 16.09], [2.308, 7.106, 14.356], [3.717, 2.798, 13.051], [6.546, 3.219, 13.33], [5.833, 5.599, 14.849], [0.095, 0.241, 16.639], [7.775, 5.244, 19.783], [0.353, 3.606, 15.11], [5.053, 3.712, 12.474], [8.91, 8.833, 14.728], [0.729, 8.038, 14.468], [6.626, 2.564, 15.003], [8.203, 7.665, 15.821], [3.911, 6.915, 13.551], [5.458, 4.062, 15.666], [5.155, 1.5, 15.792], [7.816, 0.369, 19.828], [8.076, 3.326, 15.748]]}, "structure_after_r2SCAN": {"cell_angstrom": [10.5, 10.5, 29.0], "elements": "Si Si Si Si O Si O O O O O O O O Si O Si O O O O Si Si O Si O Si Si O Si O Si O O Si O O Si Si O Si O O O Si O Si O O O O O O O O Si O O O Si O O O O O O Si O O O Si O O O O Hf Hf Hf O O Hf O Hf O Hf O O Hf O O Hf Hf O O Hf Hf O O Hf Hf O O O O Hf O O Hf O Hf O O Hf O O O O O O O Hf O O O O Hf Hf O O O O O Hf Hf O O O O O O O O Hf Hf O O O O Al O O O Al Al O O Al O Nb Nb Al Al O O O O", "tags": "1011010101001010100110011001000000101001000111001101111100101101010111101222222221111221111221211111112211122121212122121112112122111222121222221111111111111111111111", "positions_angstrom": [[5.062, 9.504, 12.015], [0.029, 0.477, 6.443], [3.188, 1.232, 12.724], [1.326, 1.02, 10.077], [0.359, 4.674, 5.804], [9.182, 2.374, 11.157], [9.82, 3.483, 7.826], [7.916, 1.373, 11.283], [0.684, 6.24, 8.014], [6.685, 9.581, 11.994], [0.181, 1.954, 5.792], [3.672, 9.9, 8.095], [0.133, 7.333, 10.299], [10.15, 7.222, 5.815], [4.575, 3.922, 9.715], [7.643, 7.976, 5.893], [10.349, 6.029, 9.368], [6.54, 6.491, 7.691], [8.519, 3.264, 5.523], [4.553, 10.034, 10.57], [1.113, 8.378, 12.495], [5.299, 6.483, 8.703], [2.772, 0.63, 7.494], [5.058, 6.803, 15.0], [8.02, 10.285, 11.441], [7.267, 3.893, 7.745], [9.726, 9.904, 8.964], [1.862, 4.735, 11.104], [4.418, 3.445, 8.194], [9.18, 8.419, 6.32], [9.658, 9.838, 5.644], [4.358, 3.107, 6.624], [4.987, 6.878, 5.612], [2.139, 1.494, 8.722], [0.286, 3.68, 13.381], [1.559, 10.446, 6.652], [4.566, 8.049, 12.445], [0.732, 6.16, 6.384], [6.57, 6.749, 6.103], [5.125, 7.971, 9.286], [3.713, 6.039, 6.275], [9.44, 8.628, 7.938], [3.912, 6.239, 7.879], [5.394, 3.035, 10.739], [3.938, 9.048, 9.459], [2.269, 6.261, 11.518], [8.556, 4.02, 8.7], [9.779, 0.637, 7.888], [4.405, 0.117, 13.01], [9.957, 5.047, 13.54], [2.232, 6.563, 5.882], [0.028, 1.92, 10.373], [5.368, 5.356, 9.818], [9.174, 10.14, 12.556], [8.477, 3.445, 10.186], [9.036, 10.176, 14.159], [7.074, 5.351, 5.452], [8.817, 5.601, 9.023], [9.72, 2.666, 12.665], [9.993, 3.36, 6.215], [0.523, 4.8, 10.209], [2.322, 1.015, 11.361], [3.708, 4.437, 5.927], [0.64, 10.05, 9.77], [3.584, 1.677, 6.535], [1.58, 3.853, 12.433], [7.146, 3.866, 6.121], [3.064, 4.088, 10.289], [2.598, 8.38, 10.09], [8.508, 9.75, 10.002], [1.527, 7.682, 11.085], [5.812, 2.971, 5.89], [10.44, 1.646, 17.221], [1.195, 6.266, 23.238], [8.198, 6.265, 23.231], [4.698, 10.146, 21.76], [6.447, 2.311, 22.861], [8.197, 10.148, 21.762], [6.447, 3.782, 21.468], [9.949, 6.31, 21.275], [9.946, 2.31, 22.867], [1.376, 9.128, 15.491], [4.815, 3.675, 17.343], [10.42, 4.649, 17.389], [4.944, 7.671, 16.839], [6.448, 6.309, 21.275], [9.948, 3.782, 21.477], [3.472, 0.758, 15.603], [10.35, 6.709, 15.455], [4.774, 5.2, 19.683], [8.013, 8.914, 18.202], [8.198, 4.896, 21.758], [8.193, 3.458, 23.288], [1.1, 5.568, 19.616], [1.198, 4.898, 21.763], [9.549, 4.812, 15.511], [4.653, 9.511, 15.996], [7.13, 8.537, 16.176], [1.36, 3.167, 17.161], [2.88, 0.795, 19.14], [5.144, 5.213, 13.106], [6.788, 0.081, 17.59], [2.944, 1.062, 21.278], [2.946, 9.034, 21.477], [10.171, 0.834, 19.052], [1.175, -0.293, 19.663], [8.78, 7.012, 17.37], [1.195, 10.148, 21.764], [6.449, 1.059, 21.278], [6.573, 6.175, 19.173], [2.943, 6.313, 21.28], [3.216, 2.66, 16.237], [4.697, 4.897, 21.759], [6.083, 7.994, 18.515], [4.699, 6.263, 23.234], [6.522, 2.961, 18.212], [9.946, 9.033, 21.472], [4.698, 3.456, 23.286], [4.658, -0.13, 19.657], [6.448, 9.031, 21.471], [6.187, 1.231, 19.098], [7.541, 0.318, 14.647], [1.432, 2.287, 19.057], [1.196, 1.016, 23.238], [7.758, 5.905, 15.044], [9.714, 6.096, 19.01], [2.947, 2.31, 22.864], [9.863, 9.744, 17.662], [8.196, 8.707, 23.288], [1.194, 8.708, 23.289], [3.282, 7.457, 17.872], [4.301, 2.088, 18.587], [2.97, 5.994, 19.103], [2.946, 7.561, 22.865], [4.698, 8.705, 23.288], [1.197, 3.459, 23.291], [8.346, 7.576, 19.666], [8.197, 1.016, 23.237], [5.642, 5.688, 17.384], [4.696, 1.014, 23.233], [2.947, 3.783, 21.475], [9.946, 1.062, 21.281], [6.447, 7.559, 22.861], [9.946, 7.56, 22.861], [2.912, 4.516, 17.811], [10.13, 0.498, 14.927], [2.214, 0.373, 17.142], [2.301, 0.936, 14.054], [6.344, 10.172, 15.919], [2.527, 6.795, 14.214], [3.93, 2.621, 12.973], [6.784, 3.068, 13.175], [6.097, 5.419, 14.689], [0.454, 0.006, 16.389], [8.215, 4.96, 19.558], [0.609, 3.439, 15.008], [5.251, 3.546, 12.386], [9.197, 8.599, 14.508], [0.979, 7.781, 14.357], [6.933, 2.372, 14.83], [8.486, 7.446, 15.626], [4.135, 6.714, 13.441], [5.746, 3.866, 15.472], [5.5, 1.323, 15.665], [8.24, 0.083, 19.602], [8.365, 3.125, 15.614]]}, "run_times": ["melt and quench of 2 cells with the learned potential PET-MAD, 64 runs (166 atoms): 2,433 to 7,485 s each on 4 vCPUs (AMD EPYC, Intel Xeon).", "r²SCAN relaxation, 128 runs (166 atoms): 93 to 1,123 s each on 16 vCPUs (AMD EPYC, Intel Xeon).", "HSE06 single point, 4 runs (166 atoms): 483 to 681 s each on 16 vCPUs (AMD EPYC)."]}